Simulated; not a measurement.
{"property": "adsorption energy", "adsorbate": "SF6", "adsorbate_name": "sulfur hexafluoride", "adsorbate_formula": "F6S", "surface": "bare cubic TaN(100), distorted", "series": ["Adsorption of fluorinating gases on bare cubic TaN(100), distorted, changing the gas", "Adsorption of compounds of S on bare cubic TaN(100), distorted, changing the ligands", "Adsorption of the compounds MF6 on bare cubic TaN(100), distorted, changing the central atom M"], "definition": "The energy of the slab with one adsorbate, less those of the relaxed clean slab and the free adsorbate, so that a negative one means binding. It has no zero-point, thermal or spin–orbit term.", "method": "Plane-wave PAW DFT, with a dipole correction and Gaussian smearing of 0.2 eV, extrapolated to none. r²SCAN+rVV10 relaxed the slabs at a cutoff of 570 eV with a Γ-centred 3×3 mesh. rev-vdW-DF2 and vdW-DF2 each relaxed the lowest structure and its references again, with no search of its own (so a looser form may be lower in it) and with the slab scaled to its own lattice, at 510 eV (570 for vdW-DF2). The free adsorbate is in a box, at Γ with 0.01 eV of smearing. The DFT code's cutoffs are the middle of a smooth edge, and its single points have its search for lower electronic states. The slab's runs have no spin.", "slab": "The slab was cut from the bulk crystal, with 3 atomic layers. The lowest is held at the bulk's places. The best arrangements from annealing with the learned potential PET-MAD-S were at most 0.01 eV lower in DFT. Its cell has 48 Ta and 48 N, and one adsorbate on one side, which is 0.65 per nm².", "search": "The learned potential PET-MAD with D3 and another learned potential proposed poses from 240 starts and 48 further moves. DFT took a few steps in 22 trials, and went on to relax 6. The search was for the whole molecule, and didn't look for its reactions, whose products may lie much lower. Starts were put in contact, so a barrier may lie between the gas and a structure here.", "known_errors": "Against 5 measured energies of small molecules on RuO₂, IrO₂ and TiN, r²SCAN+rVV10 failed our check. It missed them by 0.47 eV on average (41% of their mean), mostly binding too strongly. The other methods' errors in the energies were 31% in rev-vdW-DF2, 17% in vdW-DF2 and 36% in RPBE. None of those adsorbates split or took the slab's atoms. Against the RPA on its own structures, on Cu, Ru, Mo and TiN, r²SCAN+rVV10 bound molecules more strongly by 0.42 eV on average (44%, in 38 cases), and atoms and radicals by 0.45 eV (12%, in 17). rev-vdW-DF2 did so by 21% and 13%. In 70 random cases, two searches that were at least as thorough as this one differed by over 0.05 eV in five (by up to 1.2 eV, or about 50%), and in a sixth only one of them found a minimum with the molecule whole. So a lower structure is missed in a few per cent or more. In 25 cases, 1.3 to 2 times the area moved the energy by 0.02 eV on average (1%), and 0.19 at most. On ten metallic faces two more held layers moved CO's and O's energies by 0.06 eV on average (2%), and by 0.13 at most. ", "notes": ["Real cubic TaN has vacancies. This perfect, thin slab distorts, which lifts one top N in four and lowers the energy by about 0.17 eV for each top Ta. That pattern is this cell's, not a measured one, and an adsorbate can change it.", "The energies here count from a higher, metastable form."], "outcome": "No start stayed whole when DFT relaxed it, even one that began with no bond to the surface, so there is no value for the whole adsorbate. The rest is for the lowest product of those starts or of the same at other sites, which needn't be the lowest that there is.", "energy_of_that_product_eV": {"r²SCAN+rVV10": -11.34, "rev-vdW-DF2": -10.94, "vdW-DF2": -12.49}, "agreement": "The 3 functionals agree on the sign. They span 1.55 eV, or 14% of r²SCAN+rVV10's value.", "in_r²SCAN+rVV10": {"geometry": {"about": "A bond here is a distance within 0.4 Å of the sum of two covalent radii, or 0.3 Å with H.", "binding": "It is split into F2S (bonded to the surface's Ta) and 4 × F (bonded to the surface's Ta). Within the adsorbate 4 S–F bonds opened.", "bonds_to_the_surface": {"adsorbate F (which had bonds to 1 S) to surface Ta (which had 5 N among its neighbours)": {"ang": [1.9, 1.9, 1.92, 1.93], "bond_index_ICOBI": [0.75, 0.74, 0.69, 0.66]}, "adsorbate S (which had bonds to 6 F) to surface Ta (which had 5 N among its neighbours)": {"ang": [2.57], "bond_index_ICOBI": [0.56]}}, "height_of_its_lowest_F_over_the_outermost_N_ang": 1.75, "its_most_changed_bonds_free_and_adsorbed_ang": {"S–F": [[1.574, 1.592], [1.574, 1.592]]}, "largest_move_in_the_slab_but_for_H_ang": {"N": 0.46}, "shortest_distance_to_its_periodic_images_ang": 6.07}, "rVV10's_term_within_the_whole_eV": -0.42, "bader_charges_e": {"net_on_the_adsorbate's_atoms": -2.78, "at_its_closest_bonds_before_and_after": {"adsorbate F (which had bonds to 1 S)": [-0.69, -0.69], "adsorbate S (which had bonds to 6 F)": [4.15, 1.34], "surface Ta (which had 5 N among its neighbours)": [1.81, 2.25]}}, "dipole_of_the_free_adsorbate_debye": 0.0, "work_function_clean_and_covered_eV": [3.35, 4.33], "d_band_centre_of_the_clean_site_from_the_fermi_level_eV": {"Ta": 0.54}, "other_relaxed_structures": [{"binding": "It is split into F2S (with no bond to the surface) and 4 × F (bonded to the surface's Ta). Within the adsorbate 4 S–F bonds opened.", "energy_from_the_same_zero_eV": -9.88}], "structure": {"about": "In Å, from the slab's nearest atom, with z along the outward normal.", "cell_ang": [[12.409, 0.0, 0.0], [0.0, 12.409, 0.0], [0.0, 0.0, 26.0]], "adsorbate": ["S -0.46 -3.75 2.40", "F 0.95 -4.06 3.06", "F 3.18 -3.10 1.86", "F -0.16 0.07 1.89", "F -0.58 -2.28 3.00", "F -3.10 -3.15 1.89", "F -0.19 -6.27 1.88"], "nearest_atoms_of_the_slab": ["Ta 0.00 0.00 0.00", "Ta 2.97 -3.20 -0.03", "Ta -3.30 -3.12 -0.02", "Ta -0.02 -6.26 -0.04", "Ta -0.06 -3.34 -0.11", "N 1.58 1.51 0.25", "N 4.56 -1.60 -0.10", "N -4.84 -1.59 0.26", "N -1.68 1.48 -0.11", "N 1.58 -4.79 0.15", "N 1.45 -7.89 0.13", "N -1.64 -1.62 -0.12", "N -1.72 -4.80 -0.12", "N 1.40 -1.66 0.03", "N -1.66 -7.88 -0.09", "N -4.75 -4.78 0.10", "N 4.61 -4.76 -0.09", "Ta -0.01 2.89 -0.21", "Ta -3.28 -0.19 -0.21", "Ta 2.91 -0.10 -0.22", "Ta 6.21 -3.18 -0.22", "Ta -3.31 -6.41 -0.20", "Ta 2.95 -6.35 -0.23"]}}, "as_the_other_functionals_relaxed_it": {"rev-vdW-DF2": {"lattice_longer_by_percent": 0.4, "bond_from_its_F_to_Ta_ang": 1.91}, "vdW-DF2": {"lattice_longer_by_percent": 2.9, "bond_from_its_F_to_Ta_ang": 1.93}}, "orbital_levels_from_the_vacuum_eV": {"about": "An empty level within 1.2 eV of the vacuum is left out.", "r²SCAN+rVV10": {"free_adsorbate": {"highest_filled": -10.69, "lowest_empty": -2.46}}}, "runs_below": "They are those on the slab with its adsorbate, and any that ran out of memory. The references' had like inputs, and are left out with their warnings. The first steps were stopped after six on purpose, which the DFT code can call a failure.", "run_times": ["run in the DFT code that needed more memory, 16 runs: 126 to 366 s each on 8 vCPUs (AMD EPYC, Intel Xeon).", "relaxations with a learned potential, and not DFT (103 atoms): 37 s on one shared H100.", "search for poses with the learned potential PET-MAD-S 1.6.0 and D3 (103 atoms): 1,138 s on 16 vCPUs (AMD EPYC).", "r²SCAN+rVV10 first steps from several poses in the DFT code, 6 runs (103 atoms): 1,580 to 2,884 s each on 16 vCPUs (AMD EPYC).", "r²SCAN+rVV10 relaxation, 6 runs (103 atoms): 772 to 3,010 s each on 16 vCPUs (AMD EPYC).", "r²SCAN+rVV10 single point, 2 runs (103 atoms): 618 to 1,018 s each on 16 vCPUs (AMD EPYC).", "rev-vdW-DF2 relaxation (103 atoms): 556 s on 16 vCPUs (AMD EPYC).", "rev-vdW-DF2 single point (103 atoms): 175 s on 16 vCPUs (AMD EPYC).", "vdW-DF2 relaxation (103 atoms): 1,019 s on 16 vCPUs (AMD EPYC).", "vdW-DF2 single point (103 atoms): 262 s on 16 vCPUs (AMD EPYC)."]}